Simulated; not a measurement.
{"formula": "SrB2O4", "space_group": "Pbcn", "property": "electronic permittivity and Born charges", "method": {"name": "HSE06 perturbation theory, with the ions held, on the structure from r²SCAN", "program": "dft", "known_error": "In our tests of HSE06 on 19 crystals without moments, the electronic permittivity was typically 2% from the measured one, and at worst 35% too low."}, "notes": ["The indices and the reflectance, at normal incidence, hold well below the gap and above the vibrations, and the polarisability is by Clausius and Mossotti's relation. A single permittivity is a mean over directions, and the single index and the reflectance follow from the mean electronic permittivity. The principal indices are listed lowest first, and the birefringence is their spread.", "Tensors have x along a and y in the plane of a and b, and a Born tensor is that of the atom at its site's listed position, with a row for each direction of the field. An element's sites are numbered in the structure's order.", "The structure's stability wasn't tested in HSE06.", "The remaining notes are on the crystal's structure and ground state.", "A real form can lie above another if it is made at high pressure or temperature. DFT can also misrank two forms, as r²SCAN puts rutile above anatase, and hcp Co above bcc.", "The gap in r²SCAN is typically 20 to 30% too narrow, by our tests."], "values": {"electronic_permittivity": 2.57, "refractive_index": 1.6, "principal_refractive_indices": [1.52, 1.631, 1.655], "birefringence": 0.135, "reflectance_below_the_gap": 0.054, "electronic_polarisability_Å3_per_formula_unit": 7.05, "electronic_permittivity_tensor": [[2.74, 0, 0], [0, 2.66, 0], [0, 0, 2.31]], "born_charges_e": [{"site": "Sr", "mean": 2.49, "tensor": [[2.61, 0, 0], [0, 2.42, 0], [-0.1, 0, 2.42]]}, {"site": "B", "mean": 2.17, "tensor": [[2.85, 0.22, 0.34], [-0.23, 2.8, 0.09], [0.31, 0.1, 0.87]]}, {"site": "O1", "mean": -1.75, "tensor": [[-2.3, -0.34, -0.23], [-0.24, -1.61, -0.01], [-0.18, -0.02, -1.35]]}, {"site": "O2", "mean": -1.66, "tensor": [[-1.86, 0.71, 0.11], [0.73, -2.41, 0.08], [0.12, 0.06, -0.73]]}]}, "measured": ["Measured: refractive index 1.66 (powder, at 589 nm, greatest principal value, grain immersion)."], "structure": {"cell": {"a": 12.033, "b": 4.343, "c": 6.583}, "sites": [["Sr", "4c", 0, 0.2382, 0.25], ["B", "8d", 0.1943, 0.3305, 0.6262], ["O", "8d", 0.091, 0.2364, 0.5944], ["O", "8d", 0.2112, 0.3503, 0.1471]], "relaxed_in": "r²SCAN", "starting_structure": "a measured one from the Crystallography Open Database"}, "ground_state": {"method": "r²SCAN", "program": "dft", "energy_above_hull_meV_per_atom": 7, "magnetic_order": "none"}, "notes_on_the_results": {"notes": ["The remaining notes are on the crystal's structure and ground state.", "The crystal lies 7 meV per atom above another structure of this formula, one built by analogy with a form of SrB₂S₄, in space group P2_1/c."]}, "run_times": {"this_property": ["HSE06 single point (28 atoms, 8 k-points): 13 s on 16 vCPUs (AMD EPYC).", "HSE06 DFPT permittivity and Born charges with their ground state (28 atoms, 8 k-points): 4.5 min on 16 vCPUs (AMD EPYC).", "Together these used 75 vCPU-minutes."]}}